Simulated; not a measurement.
{"material": "amorphous SiO₂/largely crystalline HfO₂ with an oxide layer of 50% Cs and 50% Hg", "family": "dipole layers between amorphous silica and largely crystalline hafnia", "design": {"dopant": "Hg", "codopant": "Cs", "share": 50}, "added_cations_1e14_per_cm2": {"Cs": 3.63, "Hg": 3.63}, "method": "Learned potentials made this structure. NEP89 quenched the two films, and PET-MAD relaxed them, and then, with every mass set to 25 u, melted the middle of the stack at 5000 K, held it at 3200 K for 4.5 ps, cooled it to 1400 K in 9 ps and then to 100 K, and relaxed it. r²SCAN at 500 eV (PAW, Γ point, dipole correction) then relaxed it for up to 12 steps, towards 0.12 eV/Å. Atoms tagged 0 stayed where the potentials put them, and those tagged 2 moved as one body. The undoped stacks' and crystalline oxides' values were calculated beforehand in the DFT code, with the same PAW files. A threshold shift is the vacuum step of a blank, which is the same stack with a layer of HfO₂, less this stack's.", "check_against_measurements": "This method missed its check: for six elements, differences between mean shifts were 0.32 V off, where 0.25 was allowed and predicting no change gives 0.44. That supports a large change's direction, and not its size. The other quantities are unchecked. No measured shift was compared for Cs. No measured shift was compared for Hg.", "limits": "There is no silicon channel, gate metal or fixed charge, and the layer was put at the interface by hand. The potentials have no explicit long-range electrostatics. PET-MAD's energies favour large dipoles more than r²SCAN's do, so it probably exaggerates differences between layers. The slab's free faces can set its gap. The melt's height is fixed by an assumed volume for each oxide, which the added thickness mostly repeats.", "note": "This is one small glass. Its step scatters from glass to glass by 0.6 to 1.2 V, depending on the layer, so only the mean of many is a prediction. A state's shares are as the DFT code divides it among the atoms, and another division would give other shares.", "zero_of_the_shifts": "The blank only adds HfO₂ to HfO₂, which should shift nothing, yet its vacuum step lies 0.26 ± 0.05 V from that of the stack with no layer, for an unknown cause. So the zero of these shifts is unsure by about that much, and those from the blank were mostly more negative than the measured ones.", "threshold_shift_of_all_cells_V": {"mean": -1.656, "standard_error": 0.107, "cells": 99, "mean_from_the_stack_with_no_layer": -1.392}, "r2SCAN": {"vacuum_step_hafnia_less_silica_eV": 0.504, "slab_gap_eV": 2.282, "highest_filled_state_shares": {"O": 0.95, "Si": 0.0, "Hf": 0.05, "Hg": 0.0, "Cs": 0.0}, "lowest_empty_state_shares": {"O": 0.53, "Si": 0.01, "Hf": 0.02, "Hg": 0.39, "Cs": 0.04}, "threshold_shift_V": -1.78, "largest_force_left_eV_per_angstrom": 0.107, "dopants": {"Cs": {"effective_coordination_number": 4.8, "oxygen_bond_angstrom": 3.064, "share_of_its_oxygens_on_Si": 0.47, "share_of_its_oxygens_on_Hf": 0.47}, "Hg": {"effective_coordination_number": 2.36, "oxygen_bond_angstrom": 2.05, "share_of_its_oxygens_on_Si": 0.33, "share_of_its_oxygens_on_Hf": 0.5}}, "Si_O_Si_bridges": 46, "oxygens_on_one_Si": 4, "O_O_bonds": 0}, "structure_from_the_learned_potentials": {"cell_angstrom": [10.5, 10.5, 30.0], "elements": "O O O O O O Si O Si Si Si O O O O O Si Si Si O O O O O O Si Si Si O O O Si O O O O Si O O O O Si O O O O Si Si O O Si Si O O Si O O O O O Si Si Si Si O O O Si O O O Si O O Hf O O Hf Hf Hf O O O Hf O O O O Hf O O O Hf O O Hf O O O O Hf O Hf O O Hf O O O O O O Hf Hf Hf O Hf Hf O O O Hf Hf O Hf O O O Hf O Hf O O O O O O O O Hf Hf O O Hf Hg O O O O Hg O Hg Hg O Cs Cs Cs Cs", "tags": "01000110010010111010110110011101111010000110111101110000110000011010101022221112112112212212212122211122122221112211111112221112121121212122221111111111111111", "positions_angstrom": [[2.609, 7.785, 8.349], [8.167, 6.212, 12.475], [5.663, 5.964, 8.566], [4.306, 8.141, 6.4], [8.296, 1.01, 6.237], [7.401, 0.252, 12.316], [8.469, 3.523, 11.008], [8.242, 5.737, 7.561], [5.286, 4.387, 8.5], [1.405, 5.906, 11.281], [10.488, 8.053, 6.514], [6.395, 3.799, 7.49], [7.206, 4.515, 10.858], [2.153, 3.563, 5.78], [5.015, 3.734, 9.974], [1.273, 9.775, 9.547], [5.752, 4.057, 11.377], [8.825, 5.439, 6.074], [1.273, 8.181, 9.164], [3.838, 4.085, 7.838], [5.387, 0.776, 10.607], [5.125, 5.15, 12.309], [0.274, 1.742, 6.07], [9.078, 3.744, 12.496], [6.178, 7.923, 12.0], [6.728, 1.001, 6.567], [0.624, 3.317, 6.315], [5.595, 8.242, 13.519], [7.642, 6.96, 9.891], [9.547, 3.79, 9.869], [6.477, 1.127, 8.195], [5.997, 0.047, 9.284], [2.803, 6.168, 12.014], [9.742, 0.273, 10.874], [9.409, 5.38, 14.661], [6.797, 8.0, 7.585], [0.583, 3.517, 9.46], [1.538, 8.068, 5.997], [9.853, 0.628, 8.265], [2.889, 5.972, 6.325], [6.051, 10.086, 6.144], [3.861, 5.716, 13.18], [0.989, 1.962, 9.858], [4.785, 4.361, 5.421], [8.722, 8.54, 11.646], [5.807, 2.664, 12.304], [6.545, 1.415, 11.57], [0.228, 0.52, 9.612], [9.567, 6.902, 5.776], [1.49, 4.563, 10.315], [8.341, 10.008, 11.158], [7.626, 7.342, 11.476], [9.976, 4.324, 5.745], [4.895, 9.647, 8.465], [7.15, 6.618, 8.378], [6.222, 2.207, 5.584], [3.266, 4.692, 14.207], [1.086, 7.252, 10.451], [7.487, 4.775, 5.311], [0.604, 3.731, 7.869], [3.409, 4.463, 6.304], [5.507, 8.925, 7.147], [6.265, 3.812, 5.87], [9.353, 5.294, 13.102], [4.469, 7.088, 13.86], [0.049, 7.833, 8.166], [7.765, 2.09, 10.716], [2.859, 7.511, 6.765], [0.271, 5.72, 12.4], [9.984, 9.557, 6.166], [7.37, 9.856, 9.843], [9.77, 0.587, 6.658], [8.9, 3.601, 22.674], [1.907, 8.852, 22.681], [7.15, 10.266, 23.16], [3.65, 1.206, 24.689], [1.803, 1.903, 18.958], [3.669, 0.717, 19.204], [1.906, 3.317, 20.515], [5.402, 2.353, 24.262], [3.618, 9.993, 20.948], [0.197, 4.745, 21.053], [3.656, 8.898, 24.64], [0.157, 0.746, 19.498], [8.985, 9.898, 19.038], [1.903, 6.13, 22.872], [7.153, 6.457, 24.684], [5.332, 7.118, 18.99], [7.152, 5.016, 23.158], [1.903, 3.603, 22.677], [1.907, 7.157, 18.983], [5.405, 3.599, 22.676], [3.651, 10.265, 23.163], [8.967, 7.11, 18.977], [8.902, 8.85, 22.678], [7.146, 5.937, 19.21], [0.154, 6.457, 24.686], [5.401, 0.879, 22.874], [7.152, 1.208, 24.684], [6.889, 8.2, 14.526], [0.169, 5.991, 19.476], [7.19, 0.42, 17.034], [8.901, 2.354, 24.26], [3.653, 3.648, 24.634], [3.64, 7.456, 20.872], [1.904, 7.602, 24.264], [1.902, 0.88, 22.873], [0.152, 1.208, 24.687], [3.654, 6.455, 24.685], [5.432, 1.9, 18.921], [0.163, 7.467, 20.856], [3.645, 2.21, 20.677], [0.152, 10.267, 23.162], [3.652, 5.016, 23.158], [8.886, 8.54, 20.526], [0.151, 2.213, 20.886], [5.406, 3.285, 20.517], [3.636, 5.996, 19.486], [5.402, 9.914, 19.056], [1.904, 4.699, 19.022], [7.16, 4.718, 20.921], [5.403, 7.602, 24.26], [1.902, 2.353, 24.262], [0.151, 8.898, 24.638], [5.409, 8.563, 20.523], [7.151, 7.462, 20.698], [9.068, 4.628, 19.063], [8.902, 0.877, 22.872], [1.914, 8.6, 20.543], [5.4, 8.851, 22.675], [7.13, 0.689, 19.267], [7.173, 9.986, 20.969], [5.403, 6.128, 22.87], [3.674, 0.609, 17.054], [7.15, 8.899, 24.634], [1.813, 9.928, 19.031], [7.152, 3.65, 24.636], [8.961, 1.866, 18.975], [0.149, 3.65, 24.633], [0.152, 5.018, 23.159], [8.903, 7.602, 24.263], [8.903, 6.129, 22.872], [0.167, 9.983, 21.059], [8.892, 3.305, 20.541], [5.661, 10.298, 15.709], [7.152, 5.391, 17.248], [3.601, 4.732, 21.057], [5.24, 4.645, 19.074], [0.242, 9.572, 15.691], [1.924, 10.41, 16.41], [7.156, 2.182, 20.721], [7.154, 6.725, 15.832], [8.975, 10.156, 16.411], [4.894, 9.696, 13.825], [1.341, 6.726, 15.462], [2.702, 1.942, 12.615], [8.993, 3.279, 16.404], [4.796, 3.483, 16.404]]}, "structure_after_r2SCAN": {"cell_angstrom": [10.5, 10.5, 30.0], "elements": "O O O O O O Si O Si Si Si O O O O O Si Si Si O O O O O O Si Si Si O O O Si O O O O Si O O O O Si O O O O Si Si O O Si Si O O Si O O O O O Si Si Si Si O O O Si O O O Si O O Hf O O Hf Hf Hf O O O Hf O O O O Hf O O O Hf O O Hf O O O O Hf O Hf O O Hf O O O O O O Hf Hf Hf O Hf Hf O O O Hf Hf O Hf O O O Hf O Hf O O O O O O O O Hf Hf O O Hf Hg O O O O Hg O Hg Hg O Cs Cs Cs Cs", "tags": "01000110010010111010110110011101111010000110111101110000110000011010101022221112112112212212212122211122122221112211111112221112121121212122221111111111111111", "positions_angstrom": [[2.609, 7.785, 8.349], [8.224, 6.155, 12.444], [5.663, 5.964, 8.566], [4.306, 8.141, 6.4], [8.296, 1.01, 6.237], [7.448, 0.239, 12.306], [8.466, 3.483, 10.968], [8.242, 5.737, 7.561], [5.286, 4.387, 8.5], [1.428, 5.86, 11.25], [10.488, 8.053, 6.514], [6.395, 3.799, 7.49], [7.213, 4.482, 10.811], [2.153, 3.563, 5.78], [5.022, 3.712, 9.96], [1.282, 9.763, 9.541], [5.767, 4.024, 11.364], [8.825, 5.439, 6.074], [1.272, 8.162, 9.173], [3.838, 4.085, 7.838], [5.409, 0.742, 10.608], [5.172, 5.128, 12.292], [0.274, 1.742, 6.07], [9.068, 3.666, 12.456], [6.212, 7.823, 11.929], [6.728, 1.001, 6.567], [0.624, 3.317, 6.315], [5.555, 8.186, 13.408], [7.705, 6.931, 9.864], [9.558, 3.747, 9.844], [6.477, 1.127, 8.195], [6.016, 0.031, 9.28], [2.842, 6.1, 11.936], [9.753, 0.251, 10.863], [9.431, 5.238, 14.628], [6.797, 8.0, 7.585], [0.598, 3.49, 9.454], [1.538, 8.068, 5.997], [9.853, 0.628, 8.265], [2.889, 5.972, 6.325], [6.051, 10.086, 6.144], [3.868, 5.652, 13.13], [1.012, 1.936, 9.84], [4.785, 4.361, 5.421], [8.746, 8.507, 11.636], [5.849, 2.635, 12.296], [6.577, 1.387, 11.562], [0.233, 0.508, 9.607], [9.567, 6.902, 5.776], [1.513, 4.556, 10.245], [8.36, 9.971, 11.152], [7.676, 7.285, 11.456], [9.976, 4.324, 5.745], [4.895, 9.647, 8.465], [7.15, 6.618, 8.378], [6.222, 2.207, 5.584], [3.285, 4.612, 14.138], [1.093, 7.234, 10.454], [7.487, 4.775, 5.311], [0.604, 3.731, 7.869], [3.409, 4.463, 6.304], [5.507, 8.925, 7.147], [6.265, 3.812, 5.87], [9.388, 5.202, 13.072], [4.428, 7.047, 13.782], [0.049, 7.833, 8.166], [7.763, 2.054, 10.661], [2.859, 7.511, 6.765], [0.294, 5.621, 12.35], [9.984, 9.557, 6.166], [7.388, 9.834, 9.83], [9.77, 0.587, 6.658], [8.9, 2.853, 22.258], [1.907, 8.104, 22.264], [7.15, 9.518, 22.743], [3.65, 0.458, 24.272], [1.81, 1.212, 18.57], [3.657, 0.048, 18.865], [1.9, 2.613, 20.113], [5.402, 1.605, 23.846], [3.628, 9.272, 20.523], [0.18, 4.01, 20.618], [3.655, 8.149, 24.223], [0.152, 0.05, 19.099], [8.978, 9.221, 18.631], [1.903, 5.382, 22.455], [7.153, 5.709, 24.267], [5.306, 6.442, 18.558], [7.151, 4.268, 22.742], [1.902, 2.854, 22.26], [1.906, 6.463, 18.572], [5.405, 2.851, 22.259], [3.651, 9.517, 22.746], [8.981, 6.436, 18.554], [8.901, 8.102, 22.261], [7.147, 5.246, 18.815], [0.153, 5.709, 24.269], [5.4, 0.131, 22.457], [7.152, 0.459, 24.268], [6.776, 8.103, 14.521], [0.16, 5.291, 19.073], [7.286, -0.024, 16.687], [8.901, 1.606, 23.843], [3.653, 2.9, 24.217], [3.637, 6.745, 20.462], [1.904, 6.853, 23.847], [1.902, 0.132, 22.456], [0.151, 0.46, 24.27], [3.654, 5.707, 24.268], [5.419, 1.214, 18.527], [0.165, 6.741, 20.444], [3.643, 1.497, 20.305], [0.152, 9.519, 22.746], [3.652, 4.268, 22.741], [8.886, 7.838, 20.102], [0.152, 1.49, 20.49], [5.415, 2.588, 20.115], [3.637, 5.297, 19.087], [5.399, 9.226, 18.582], [1.904, 4.004, 18.616], [7.157, 3.993, 20.515], [5.403, 6.854, 23.843], [1.902, 1.605, 23.845], [0.151, 8.15, 24.221], [5.404, 7.868, 20.082], [7.142, 6.742, 20.258], [9.018, 3.959, 18.648], [8.902, 0.129, 22.455], [1.908, 7.889, 20.122], [5.4, 8.103, 22.258], [7.159, 0.016, 18.873], [7.156, 9.253, 20.537], [5.403, 5.38, 22.453], [3.576, 0.13, 16.674], [7.149, 8.151, 24.218], [1.827, 9.232, 18.591], [7.152, 2.902, 24.219], [8.987, 1.206, 18.564], [0.149, 2.901, 24.216], [0.152, 4.269, 22.742], [8.902, 6.854, 23.846], [8.903, 5.381, 22.455], [0.174, 9.247, 20.626], [8.896, 2.607, 20.132], [5.443, 9.924, 15.761], [7.106, 4.874, 16.786], [3.611, 4.004, 20.629], [5.276, 3.962, 18.666], [0.217, 9.216, 15.103], [1.839, 9.971, 15.98], [7.168, 1.47, 20.32], [7.047, 6.427, 15.61], [8.976, 9.713, 15.932], [4.887, 9.648, 13.53], [1.368, 6.421, 15.515], [2.914, 1.162, 12.522], [8.997, 2.797, 15.98], [4.861, 2.989, 15.996]]}, "run_times": ["melt and quench of 2 cells with the learned potential PET-MAD, 64 runs (158 atoms): 2,548 to 8,130 s each on 4 vCPUs (AMD EPYC, Intel Xeon).", "r²SCAN relaxation, 119 runs (158 atoms): 164 to 1,508 s each on 16 vCPUs (AMD EPYC, Intel Xeon).", "HSE06 single point, 3 runs (158 atoms): 474 to 675 s each on 16 vCPUs (AMD EPYC)."]}